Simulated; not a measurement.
{"formula": "RuRhGaSi", "space_group": "F-43m", "property": "optical response and colour of a metal", "method": {"name": "r²SCAN", "program": "dft", "known_error": "In our tests on 21 metals, its reflectance near 633 nm missed the measured one by 4 percentage points in the median, but by 19 to 28 in copper, TiN and AuAl₂, and in an earlier test by 38 in VN."}, "notes": ["The spectrum is that of independent particles, without local fields or spin–orbit coupling. The free electrons' damping isn't calculated, but taken as 0.1 eV. The transitions between bands are smeared by 0.1 eV, and their lifetimes, which would smooth peaks and dips, are left out.", "A reflectance is a flat surface's at normal incidence, and the colour is that of its mirror reflection in daylight. They and ε are means over polarisations. The film is free-standing and has that mean ε, and the sunlight is AM1.5G. The sphere is far smaller than the wavelength, and a value for a range is a mean over photon energy. The dip is the lowest clear local minimum from 390 to 750 nm, and its place is only rough.", "The lowest plasmon is taken as the first energy at which ε₁ rises through zero with an ε₂ under 2, or under 5 if that zero is sharp. The strongest peak of energy loss can lie far higher. Over 8 eV ε₁ often grazes zero, so the plasmon can be many eV wide, and another zero could have counted. Its energy hasn't been tested against measurement."], "structure": {"cell": {"a": 5.92}, "sites": [["Ru", "4a", 0, 0, 0], ["Rh", "4b", 0.5, 0.5, 0.5], ["Ga", "4c", 0.25, 0.25, 0.25], ["Si", "4d", 0.75, 0.75, 0.75]], "relaxed_in": "r²SCAN", "starting_structure": "a calculated one from the Alexandria database"}, "values": {"unscreened_plasma_energy_of_free_electrons_eV": 4.14, "lowest_plasmon_eV": 20.04, "interband_onset_eV": null, "reflectance_percent": {"450 nm": 48, "550 nm": 45, "633 nm": 46, "650 nm": 47}, "permittivity_at_633_nm": {"ε1": 4.4, "ε2": 16}, "dip_in_reflectance": {"wavelength_nm": 560, "reflectance_percent": 45}, "interband_ε2": {"0.5 eV": 44, "0.75 eV": 24, "1 eV": 26, "1.25 eV": 24, "1.5 eV": 20, "2 eV": 16, "3 eV": 15, "5 eV": 6.3}, "colour_CIELAB": {"L*": 73, "a*": 2, "b*": -4, "C*": 4}, "sunlight_absorbed_by_an_opaque_piece_percent": 47, "daylight_through_a_10_nm_film_percent": 27, "absorption_of_a_small_sphere_in_water_um2_per_um3": {"400 to 700 nm": 13, "700 to 1350 nm": 6.3}, "mean_interband_ε2_from_800_to_2500_nm": 25}, "ground_state": {"method": "r²SCAN", "program": "dft", "energy_above_hull_meV_per_atom": 88, "magnetic_order": "none"}, "notes_on_the_results": {"notes": ["The mean ε₁ first rises through zero at 1.32 eV, but with an ε₂ of 23 that is too damped to count as a plasmon. The lowest zero that is sharp, or has little loss, is the plasmon at 20.04 eV.", "Up to 8 eV, the mean ε₂ of the transitions between bands has a local peak of 15 at 3.8 eV. It is already over 1 at 0.3 eV, the lowest energy that is looked at, so no onset is given. A clear window, in which it stays under 1 just above the plasmon, is looked for only where the plasmon lies under 5 eV.", "Between 0.5 and 5 eV, a small sphere of it in water absorbs with its most prominent peak at 4.96 eV, where its cross-section for each volume is 61 μm² per μm³ and ε is 0.24 + 6.6i. The sphere's plasmon needs ε₁ near −3.5 and a small ε₂."]}, "run_times": {"this_property": ["r²SCAN single point with independent-particle optics (4 atoms, 11×11×11 k-mesh, 54 bands, k·p interpolation between the k-points): 39 s on 4 vCPUs (Intel Xeon)."]}}